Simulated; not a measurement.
{"formula": "Ca6N3H2I", "space_group": "P-3m1", "property": "refractive index and optical absorption", "method": {"name": "r²SCAN by independent particles, moved to HSE06's gap, without excitons, local fields, phonons or spin–orbit coupling", "program": "dft", "known_error": "In our tests on 54 crystals with direct gaps over 1.2 eV, it missed the refractive index measured below the gap by 3% on average, while Abbe numbers were about a quarter too high, and absorption near the edge was often only half the measured."}, "notes": ["If p, d or f levels of I form a band edge, spin–orbit coupling mixes them, which can brighten a weak or forbidden transition, though not one that parity forbids.", "The onsets share the error of HSE06's gap. In our tests on 150 semiconductors to which it gave 1 to 4 eV, HSE06 missed the measured gap by 0.3 eV on average, and was up to about 1 eV too narrow in ionic ones.", "The remaining notes are on the crystal's structure and ground state.", "The gap in r²SCAN is typically 20 to 30% too narrow, by our tests.", "With spin–orbit coupling a gap in r²SCAN is usually too narrow, so it needn't be nearer the real one than the gap without."], "caution": "Some of these results are doubtful; see the notes after them.", "structure": {"cell": {"a": 3.656, "c": 18.872}, "sites": [["Ca", "2c", 0, 0, 0.2394], ["Ca", "2d", "1/3", "2/3", 0.0646], ["Ca", "2d", "1/3", "2/3", 0.6313], ["N", "1a", 0, 0, 0], ["N", "2d", "1/3", "2/3", 0.3041], ["H", "2d", "1/3", "2/3", 0.8479], ["I", "1b", 0, 0, 0.5]], "relaxed_in": "r²SCAN", "starting_structure": "a calculated one, made by putting other elements into a structure from the Materials Project or the Crystallography Open Database and relaxing it with the learned potential PET-OMat"}, "values": {"refractive_index_at_long_wavelengths": 2.2, "electronic_permittivity": 4.82, "refractive_index_at_589_nm": 2.32, "refractive_index_at_589_nm_by_polarisation": {"across c": 2.29, "along c": 2.39}, "birefringence_at_long_wavelengths": 0.067, "birefringence_at_589_nm": 0.099, "abbe_number": 12, "onset_of_direct_absorption_at_1_per_μm_eV": 3.29, "onset_above_band_gap_eV": 0.49, "onset_of_direct_absorption_at_10_per_μm_eV": 3.61, "direct_absorption_at_589_nm_per_μm": 0, "efficiency_of_an_ideal_solar_cell_0.5_μm_thick_by_direct_absorption_percent": 2.0}, "ground_state": {"method": "r²SCAN", "program": "dft", "energy_above_hull_meV_per_atom": 20, "magnetic_order": "none"}, "notes_on_the_results": {"notes": ["Every transition is moved up by 0.60 eV, which makes the least direct gap 3.11 eV, as in HSE06. The band gap in HSE06 is 2.80 eV, and without phonons nothing is absorbed between the two.", "The transition across r²SCAN's least direct gap, at M, is forbidden or nearly so: its Kane energy 2|p|²/m is under 0.01 eV. The first transition at that point whose mean Kane energy is 1 eV or more lies 0.88 eV higher.", "The polarisations' onsets lie close together: their spread, from where one reaches 1 per μm to where all do, is 0.08 eV.", "Up to 10 eV, the mean ε₂, smoothed by 0.1 eV, has peaks of 5.9 at 4.3 eV, 5.1 at 6.1 eV, 5.3 at 6.9 eV and 5.6 at 8.6 eV.", "Sunlight (AM1.5G) offers 3.1 mA/cm² above the band gap of 2.80 eV, of which a film 500 nm thick on a mirror, with no reflection at its front, absorbs 0.9 by direct transitions. With only the radiative loss of a perfect absorber with that gap, a film's efficiency would be 2.0%. With so indirect a gap a real film also absorbs with a phonon's help, as silicon does, and could be far more efficient.", "Spin–orbit coupling, which is left out, narrows the band gap by 0.35 eV, but hardly changes the least direct one. A solar cell's efficiency could be far from this one."]}, "run_times": {"this_property": ["HSE06 single point with band energies (12 atoms, 98 k-points, bands at 4 k-points): 48 s on 16 vCPUs (Intel Xeon).", "r²SCAN single point with independent-particle optics (12 atoms, 144 k-points, 121 bands, k·p interpolation between the k-points): 67 s on 4 vCPUs (Intel Xeon).", "r²SCAN single point with independent-particle optics (12 atoms, 144 k-points, 1 k-point for the optics, 52 empty bands): 26 s on 4 vCPUs (Intel Xeon).", "Together these used 19 vCPU-minutes."]}}